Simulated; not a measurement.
{"material": "amorphous Ga₀.₈Si₀.₂O₁.₆ on 4H-SiC", "family": "amorphous insulators on GaN and silicon carbide", "design": {"channel": "4H-SiC", "host": "Ga", "guest": "Si", "share": 0.2, "nitrogen": 0}, "what": "one periodic stack of amorphous Ga₀.₈Si₀.₂O₁.₆ and 4H-SiC(0001), with two interfaces", "formula": "Ga36C120H24O84Si129", "method": "Quenched from the melt with the learned potential PET-MAD, and partly relaxed in r²SCAN with the channel's inner planes held. The barriers use this stack's line-up, HSE06 edges for the channel, and dielectric-dependent PBE0 edges for the vibrating glass. The channel is two mirrored halves, whose backs are capped with hydrogen and face each other across a gap.", "check_against_measurements": {"summary": "Barriers for holes were compared with 18 photoemission values from three groups, mostly of simple oxides on GaN. A change of insulator within one group's values was 0.63 eV off, against 1.03 eV for predicting no change, but among the metal oxides alone it was hardly better than predicting no change. Barriers for electrons failed the same check (1.6 eV off, no better than no change), and oxynitrides, the interface's own dipole and the other properties are unchecked.", "properties": {"barrier for holes": {"bar": "missed, with an error in a change of 0.63 eV, where 0.5 was allowed and predicting no change gives 1.03", "least_change_taken_as_resolved": "0.65 eV"}}, "failed": {"barrier for electrons": "an error in a change of 1.63 eV, against a bar of 0.50 and 1.60 for predicting no change"}}, "known_limit": "Against 12 measured cases on GaN and SiC, ten of this method's conduction edges were within about 0.8 eV, as often high as low. MgO's was about 3 eV too low, and that of an oxide of Al and Ti 1.5 eV too high. So a change in the barrier for electrons between insulators was no better than predicting none.", "caveats": ["By our own rule, a cell is partly crystallised if its cations' strongest Bragg peak is over half a perfect crystal's. Glassy ones have 0.15 to 0.4 of it, and some lie between.", "The hybrid's gaps of these glasses can miss those of real films by about 2 eV either way. Silica's is 9.9 eV against a measured 8.9 (Afanas'ev and Stesmans, 2000), and MgO's barriers on GaN are 2.3 eV for holes and 0.1 for electrons, against a measured 1.2 and 2.8 (Supardan and colleagues, 2019)."], "quench_ps": 14.7, "partly_crystallised": false, "strongest_bragg_peak_of_the_cations": 0.317, "barriers_ev": {"electrons": -0.523, "holes": 3.028}, "r2scan_gap_at_one_k_point_ev": 1.621, "largest_force_left_ev_angstrom": 0.125, "structure_from_learned_potential": {"lattice_angstrom": [[9.228, 5.328, 0.0], [-9.228, 5.328, 0.0], [0.0, 0.0, 46.052]], "sites_fractional": [["Si", 0.9932, 0.4932, 0.5944], ["Si", 0.1641, 0.8283, 0.5932], ["Si", 0.997, 0.9959, 0.5948], ["Si", 0.1637, 0.3319, 0.5955], ["Si", 0.3296, 0.6655, 0.5956], ["Si", 0.331, 0.1638, 0.5939], ["Si", 0.4945, 0.4979, 0.5946], ["Si", 0.6583, 0.8233, 0.5961], ["Si", 0.5047, 0.9982, 0.596], ["Si", 0.6604, 0.3348, 0.596], ["Si", 0.8311, 0.6629, 0.5957], ["Si", 0.8289, 0.1631, 0.5948], ["C", 0.1631, 0.6617, 0.5812], ["C", 0.3351, 0.9976, 0.582], ["C", 0.1635, 0.1639, 0.5816], ["C", 0.3291, 0.4994, 0.5815], ["C", 0.497, 0.8304, 0.5814], ["C", 0.4944, 0.3314, 0.5809], ["C", 0.6644, 0.6624, 0.5817], ["C", 0.8284, 0.9941, 0.5825], ["C", 0.6646, 0.1675, 0.5819], ["C", 0.829, 0.4973, 0.5811], ["C", 0.9976, 0.8308, 0.5811], ["C", 0.9965, 0.3281, 0.5814], ["Si", 0.1662, 0.6657, 0.5403], ["Si", 0.3344, 0.9998, 0.5405], ["Si", 0.1661, 0.1664, 0.5405], ["Si", 0.3326, 0.5001, 0.5405], ["Si", 0.4994, 0.8329, 0.5406], ["Si", 0.4993, 0.3333, 0.5403], ["Si", 0.6664, 0.6659, 0.5407], ["Si", 0.8323, 0.9986, 0.5408], ["Si", 0.6662, 0.1671, 0.5407], ["Si", 0.8322, 0.4995, 0.5405], ["Si", 0.9992, 0.8327, 0.5403], ["Si", 0.9993, 0.3322, 0.5405], ["C", 0.1667, 0.5, 0.5268], ["C", 0.3333, 0.8333, 0.5268], ["C", 0.1667, 1.0, 0.5268], ["C", 0.3333, 0.3333, 0.5268], ["C", 0.5, 0.6667, 0.5268], ["C", 0.5, 0.1667, 0.5268], ["C", 0.6667, 0.5, 0.5268], ["C", 0.8333, 0.8333, 0.5268], ["C", 0.6667, 1.0, 0.5268], ["C", 0.8333, 0.3333, 0.5268], ["C", 0.0, 0.6667, 0.5268], ["C", 0.0, 0.1667, 0.5268], ["Si", 0.1667, 0.5, 0.4857], ["Si", 0.3333, 0.8333, 0.4857], ["Si", 0.1667, 1.0, 0.4857], ["Si", 0.3333, 0.3333, 0.4857], ["Si", 0.5, 0.6667, 0.4857], ["Si", 0.5, 0.1667, 0.4857], ["Si", 0.6667, 0.5, 0.4857], ["Si", 0.8333, 0.8333, 0.4857], ["Si", 0.6667, 1.0, 0.4857], ["Si", 0.8333, 0.3333, 0.4857], ["Si", 0.0, 0.6667, 0.4857], ["Si", 0.0, 0.1667, 0.4857], ["C", 0.1667, 0.6667, 0.472], ["C", 0.3333, 0.0, 0.472], ["C", 0.1667, 0.1667, 0.472], ["C", 0.3333, 0.5, 0.472], ["C", 0.5, 0.8333, 0.472], ["C", 0.5, 0.3333, 0.472], ["C", 0.6667, 0.6667, 0.472], ["C", 0.8333, 0.0, 0.472], ["C", 0.6667, 0.1667, 0.472], ["C", 0.8333, 0.5, 0.472], ["C", 0.0, 0.8333, 0.472], ["C", 0.0, 0.3333, 0.472], ["Si", 0.1667, 0.6667, 0.431], ["Si", 0.3333, 0.0, 0.431], ["Si", 0.1667, 0.1667, 0.431], ["Si", 0.3333, 0.5, 0.431], ["Si", 0.5, 0.8333, 0.431], ["Si", 0.5, 0.3333, 0.431], ["Si", 0.6667, 0.6667, 0.431], ["Si", 0.8333, 0.0, 0.431], ["Si", 0.6667, 0.1667, 0.431], ["Si", 0.8333, 0.5, 0.431], ["Si", 0.0, 0.8333, 0.431], ["Si", 0.0, 0.3333, 0.431], ["C", 1.0, 0.5, 0.4175], ["C", 0.1667, 0.8333, 0.4175], ["C", 0.0, 0.0, 0.4175], ["C", 0.1667, 0.3333, 0.4175], ["C", 0.3333, 0.6667, 0.4175], ["C", 0.3333, 0.1667, 0.4175], ["C", 0.5, 0.5, 0.4175], ["C", 0.6667, 0.8333, 0.4175], ["C", 0.5, 1.0, 0.4175], ["C", 0.6667, 0.3333, 0.4175], ["C", 0.8333, 0.6667, 0.4175], ["C", 0.8333, 0.1667, 0.4175], ["Si", 1.0, 0.5, 0.3764], ["Si", 0.1667, 0.8333, 0.3764], ["Si", 0.0, 0.0, 0.3764], ["Si", 0.1667, 0.3333, 0.3764], ["Si", 0.3333, 0.6667, 0.3764], ["Si", 0.3333, 0.1667, 0.3764], ["Si", 0.5, 0.5, 0.3764], ["Si", 0.6667, 0.8333, 0.3764], ["Si", 0.5, 1.0, 0.3764], ["Si", 0.6667, 0.3333, 0.3764], ["Si", 0.8333, 0.6667, 0.3764], ["Si", 0.8333, 0.1667, 0.3764], ["C", 0.1667, 0.6667, 0.3627], ["C", 0.3333, 0.0, 0.3627], ["C", 0.1667, 0.1667, 0.3627], ["C", 0.3333, 0.5, 0.3627], ["C", 0.5, 0.8333, 0.3627], ["C", 0.5, 0.3333, 0.3627], ["C", 0.6667, 0.6667, 0.3627], ["C", 0.8333, 0.0, 0.3627], ["C", 0.6667, 0.1667, 0.3627], ["C", 0.8333, 0.5, 0.3627], ["C", 0.0, 0.8333, 0.3627], ["C", 0.0, 0.3333, 0.3627], ["H", 0.1667, 0.6667, 0.3394], ["H", 0.3333, 0.0, 0.3394], ["H", 0.1667, 0.1667, 0.3394], ["H", 0.3333, 0.5, 0.3394], ["H", 0.5, 0.8333, 0.3394], ["H", 0.5, 0.3333, 0.3394], ["H", 0.6667, 0.6667, 0.3394], ["H", 0.8333, 0.0, 0.3394], ["H", 0.6667, 0.1667, 0.3394], ["H", 0.8333, 0.5, 0.3394], ["H", 0.0, 0.8333, 0.3394], ["H", 0.0, 0.3333, 0.3394], ["Si", 0.9998, 0.5034, 0.0008], ["Si", 0.1673, 0.8371, 0.9993], ["Si", 0.0007, 0.0026, 0.999], ["Si", 0.1709, 0.3403, 0.0003], ["Si", 0.3332, 0.6719, 0.0015], ["Si", 0.3352, 0.1733, 0.9987], ["Si", 0.5036, 0.505, 0.9999], ["Si", 0.6651, 0.8357, 1.0], ["Si", 0.5006, 0.0053, 0.9996], ["Si", 0.6704, 0.3377, 0.9985], ["Si", 0.8355, 0.6718, 0.9994], ["Si", 0.8347, 0.1662, 0.9997], ["C", 0.1651, 0.6691, 0.0139], ["C", 0.3333, 0.0053, 0.0132], ["C", 0.1678, 0.1712, 0.0126], ["C", 0.3355, 0.5038, 0.0142], ["C", 0.5002, 0.8377, 0.014], ["C", 0.5029, 0.3366, 0.0127], ["C", 0.6687, 0.6705, 0.0135], ["C", 0.834, 0.002, 0.0137], ["C", 0.6703, 0.1706, 0.0127], ["C", 0.8345, 0.5038, 0.0137], ["C", 0.0015, 0.8374, 0.0132], ["C", 0.0008, 0.3353, 0.013], ["Si", 0.1661, 0.6672, 0.0548], ["Si", 0.3331, 0.0011, 0.0542], ["Si", 0.167, 0.1673, 0.0542], ["Si", 0.3338, 0.5004, 0.0549], ["Si", 0.5002, 0.8343, 0.0547], ["Si", 0.5006, 0.3336, 0.0541], ["Si", 0.6671, 0.6673, 0.0544], ["Si", 0.8333, 0.0002, 0.0545], ["Si", 0.6674, 0.1673, 0.0541], ["Si", 0.8333, 0.5007, 0.0545], ["Si", 0.0002, 0.834, 0.0542], ["Si", 0.9999, 0.3334, 0.0546], ["C", 0.1667, 0.5, 0.0682], ["C", 0.3333, 0.8333, 0.0682], ["C", 0.1667, 1.0, 0.0682], ["C", 0.3333, 0.3333, 0.0682], ["C", 0.5, 0.6667, 0.0682], ["C", 0.5, 0.1667, 0.0682], ["C", 0.6667, 0.5, 0.0682], ["C", 0.8333, 0.8333, 0.0682], ["C", 0.6667, 1.0, 0.0682], ["C", 0.8333, 0.3333, 0.0682], ["C", 0.0, 0.6667, 0.0682], ["C", 0.0, 0.1667, 0.0682], ["Si", 0.1667, 0.5, 0.1093], ["Si", 0.3333, 0.8333, 0.1093], ["Si", 0.1667, 1.0, 0.1093], ["Si", 0.3333, 0.3333, 0.1093], ["Si", 0.5, 0.6667, 0.1093], ["Si", 0.5, 0.1667, 0.1093], ["Si", 0.6667, 0.5, 0.1093], ["Si", 0.8333, 0.8333, 0.1093], ["Si", 0.6667, 1.0, 0.1093], ["Si", 0.8333, 0.3333, 0.1093], ["Si", 0.0, 0.6667, 0.1093], ["Si", 0.0, 0.1667, 0.1093], ["C", 0.1667, 0.6667, 0.123], ["C", 0.3333, 0.0, 0.123], ["C", 0.1667, 0.1667, 0.123], ["C", 0.3333, 0.5, 0.123], ["C", 0.5, 0.8333, 0.123], ["C", 0.5, 0.3333, 0.123], ["C", 0.6667, 0.6667, 0.123], ["C", 0.8333, 0.0, 0.123], ["C", 0.6667, 0.1667, 0.123], ["C", 0.8333, 0.5, 0.123], ["C", 0.0, 0.8333, 0.123], ["C", 0.0, 0.3333, 0.123], ["Si", 0.1667, 0.6667, 0.164], ["Si", 0.3333, 0.0, 0.164], ["Si", 0.1667, 0.1667, 0.164], ["Si", 0.3333, 0.5, 0.164], ["Si", 0.5, 0.8333, 0.164], ["Si", 0.5, 0.3333, 0.164], ["Si", 0.6667, 0.6667, 0.164], ["Si", 0.8333, 0.0, 0.164], ["Si", 0.6667, 0.1667, 0.164], ["Si", 0.8333, 0.5, 0.164], ["Si", 0.0, 0.8333, 0.164], ["Si", 0.0, 0.3333, 0.164], ["C", 1.0, 0.5, 0.1776], ["C", 0.1667, 0.8333, 0.1776], ["C", 0.0, 0.0, 0.1776], ["C", 0.1667, 0.3333, 0.1776], ["C", 0.3333, 0.6667, 0.1776], ["C", 0.3333, 0.1667, 0.1776], ["C", 0.5, 0.5, 0.1776], ["C", 0.6667, 0.8333, 0.1776], ["C", 0.5, 1.0, 0.1776], ["C", 0.6667, 0.3333, 0.1776], ["C", 0.8333, 0.6667, 0.1776], ["C", 0.8333, 0.1667, 0.1776], ["Si", 1.0, 0.5, 0.2187], ["Si", 0.1667, 0.8333, 0.2187], ["Si", 0.0, 0.0, 0.2187], ["Si", 0.1667, 0.3333, 0.2187], ["Si", 0.3333, 0.6667, 0.2187], ["Si", 0.3333, 0.1667, 0.2187], ["Si", 0.5, 0.5, 0.2187], ["Si", 0.6667, 0.8333, 0.2187], ["Si", 0.5, 1.0, 0.2187], ["Si", 0.6667, 0.3333, 0.2187], ["Si", 0.8333, 0.6667, 0.2187], ["Si", 0.8333, 0.1667, 0.2187], ["C", 0.1667, 0.6667, 0.2324], ["C", 0.3333, 0.0, 0.2324], ["C", 0.1667, 0.1667, 0.2324], ["C", 0.3333, 0.5, 0.2324], ["C", 0.5, 0.8333, 0.2324], ["C", 0.5, 0.3333, 0.2324], ["C", 0.6667, 0.6667, 0.2324], ["C", 0.8333, 0.0, 0.2324], ["C", 0.6667, 0.1667, 0.2324], ["C", 0.8333, 0.5, 0.2324], ["C", 0.0, 0.8333, 0.2324], ["C", 0.0, 0.3333, 0.2324], ["H", 0.1667, 0.6667, 0.2556], ["H", 0.3333, 0.0, 0.2556], ["H", 0.1667, 0.1667, 0.2556], ["H", 0.3333, 0.5, 0.2556], ["H", 0.5, 0.8333, 0.2556], ["H", 0.5, 0.3333, 0.2556], ["H", 0.6667, 0.6667, 0.2556], ["H", 0.8333, 0.0, 0.2556], ["H", 0.6667, 0.1667, 0.2556], ["H", 0.8333, 0.5, 0.2556], ["H", 0.0, 0.8333, 0.2556], ["H", 0.0, 0.3333, 0.2556], ["Ga", 0.7954, 0.9794, 0.8236], ["O", 0.7251, 0.8669, 0.7895], ["Si", 0.8045, 0.8248, 0.887], ["O", 0.4525, 0.402, 0.735], ["Si", 0.678, 0.0623, 0.6524], ["O", 0.19, 0.78, 0.7298], ["O", 0.4668, 0.985, 0.8713], ["O", 0.9713, 0.5419, 0.855], ["O", 0.3058, 0.0394, 0.9175], ["O", 0.7396, 0.2161, 0.8746], ["O", 0.3605, 0.5, 0.9106], ["O", 0.0105, 0.9933, 0.631], ["Ga", 0.5209, 0.7317, 0.7802], ["O", 0.7432, 0.8284, 0.854], ["O", 0.5885, 0.5952, 0.7714], ["Ga", 0.1917, 0.0009, 0.8834], ["Ga", 0.1827, 0.9905, 0.6497], ["Ga", 0.2995, 0.6027, 0.8363], ["O", 0.2867, 0.2943, 0.6746], ["Ga", 0.8916, 0.3861, 0.8828], ["O", 0.2991, 0.9493, 0.6744], ["O", 0.6631, 0.2726, 0.7285], ["O", 0.0252, 0.3568, 0.9068], ["O", 0.5223, 0.9698, 0.7246], ["O", 0.6644, 0.1577, 0.6777], ["Ga", 0.9968, 0.6831, 0.8821], ["O", 0.814, 0.147, 0.6304], ["Ga", 0.0028, 0.337, 0.9471], ["O", 0.4182, 0.0733, 0.7824], ["O", 0.6853, 0.3493, 0.9632], ["O", 0.8936, 0.4923, 0.7866], ["O", 0.9886, 0.0097, 0.7531], ["Ga", 0.7455, 0.5517, 0.7857], ["Ga", 0.1911, 0.9252, 0.7074], ["O", 0.1718, 0.8348, 0.9642], ["O", 0.6952, 0.1929, 0.7806], ["Ga", 0.0932, 0.2915, 0.8103], ["O", 0.5303, 0.3088, 0.6854], ["O", 0.4161, 0.823, 0.7726], ["O", 0.4038, 0.6327, 0.7419], ["Ga", 0.4935, 0.6812, 0.6577], ["O", 0.8545, 0.1485, 0.7304], ["O", 0.489, 0.3262, 0.9148], ["O", 0.3296, 0.1611, 0.6301], ["Ga", 0.4923, 0.1096, 0.7417], ["O", 0.9848, 0.4832, 0.7361], ["O", 0.9983, 0.182, 0.6752], ["Ga", 0.0251, 0.4931, 0.6973], ["O", 0.2908, 0.3193, 0.8027], ["O", 0.2163, 0.3765, 0.8548], ["O", 0.7271, 0.964, 0.6746], ["Ga", 0.0201, 0.6588, 0.754], ["O", 0.1752, 0.3645, 0.9634], ["Ga", 0.19, 0.3499, 0.894], ["O", 0.6675, 0.8435, 0.9648], ["O", 0.9943, 0.0045, 0.9638], ["Ga", 0.9052, 0.5663, 0.6517], ["O", 0.3337, 0.675, 0.6317], ["Ga", 0.8287, 0.9732, 0.9461], ["Si", 0.5703, 0.2047, 0.7978], ["Ga", 0.3381, 0.9109, 0.9432], ["O", 0.701, 0.6604, 0.8982], ["O", 0.8198, 0.954, 0.9071], ["O", 0.9834, 0.4833, 0.6291], ["O", 0.2501, 0.7517, 0.8277], ["Ga", 0.538, 0.604, 0.7224], ["O", 0.4963, 0.5105, 0.9647], ["O", 0.1932, 0.8185, 0.881], ["Ga", 0.3614, 0.5434, 0.9486], ["O", 0.3587, 0.6844, 0.8713], ["O", 0.6415, 0.3445, 0.6307], ["O", 0.5309, 0.9971, 0.632], ["O", 0.1573, 0.4568, 0.6815], ["Ga", 0.3349, 0.3, 0.8428], ["O", 0.6408, 0.8073, 0.6311], ["Ga", 0.3715, 0.7741, 0.7273], ["O", 0.6952, 0.8158, 0.7286], ["Si", 0.6699, 0.2971, 0.6933], ["O", 0.3804, 0.814, 0.9174], ["O", 0.9778, 0.1222, 0.8281], ["O", 0.563, 0.1976, 0.8326], ["Si", 0.0037, 0.1644, 0.7457], ["O", 0.1622, 0.3341, 0.6305], ["O", 0.3316, 0.1889, 0.9632], ["Ga", 0.8243, 0.8395, 0.7586], ["O", 0.3962, 0.7518, 0.6849], ["Ga", 0.3047, 0.8658, 0.7951], ["O", 0.0555, 0.9465, 0.6834], ["O", 0.8402, 0.6682, 0.964], ["Ga", 0.9211, 0.9953, 0.6667], ["O", 0.8547, 0.6814, 0.7539], ["O", 0.9725, 0.845, 0.8836], ["O", 0.2643, 0.1139, 0.8523], ["Ga", 0.2621, 0.7638, 0.6602], ["O", 0.137, 0.4838, 0.8129], ["O", 0.4991, 0.0165, 0.9648], ["Ga", 0.4328, 0.4041, 0.7747], ["O", 0.1672, 0.8293, 0.6287], ["O", 0.7733, 0.6295, 0.8211], ["Ga", 0.83, 0.5128, 0.9467], ["Ga", 0.5268, 0.4937, 0.8977], ["O", 0.8387, 0.665, 0.6312], ["O", 0.9862, 0.4879, 0.9639], ["Ga", 0.6239, 0.6386, 0.8367], ["Ga", 0.4749, 0.3423, 0.6506], ["O", 0.4705, 0.6434, 0.8174], ["Si", 0.1483, 0.3181, 0.6658], ["O", 0.8542, 0.1652, 0.9624], ["O", 0.9985, 0.2628, 0.7736], ["O", 0.8877, 0.5272, 0.908], ["Si", 0.3552, 0.8228, 0.8837], ["O", 0.1053, 0.761, 0.7874], ["O", 0.5528, 0.5943, 0.6837], ["O", 0.4797, 0.4943, 0.6301], ["O", 0.5073, 0.4623, 0.8572], ["O", 0.0713, 0.6617, 0.6763], ["Ga", 0.3099, 0.2599, 0.7133], ["Ga", 0.6989, 0.9841, 0.7155], ["Si", 0.6099, 0.1017, 0.8539], ["O", 0.828, 0.4357, 0.6839], ["O", 0.5749, 0.3556, 0.7875], ["O", 0.6506, 0.0134, 0.8316], ["O", 0.32, 0.0971, 0.7264], ["Ga", 0.8618, 0.3248, 0.7618], ["Ga", 0.049, 0.6008, 0.8155], ["O", 0.1989, 0.1954, 0.9102], ["Si", 0.3385, 0.2007, 0.9281], ["O", 0.1525, 0.2592, 0.7291], ["O", 0.3268, 0.6712, 0.9662]]}, "structure_after_r2scan": {"lattice_angstrom": [[9.228, 5.328, 0.0], [-9.228, 5.328, 0.0], [0.0, 0.0, 46.052]], "sites_fractional": [["Si", 0.9942, 0.4932, 0.5946], ["Si", 0.1649, 0.8278, 0.5933], ["Si", 0.9984, 0.996, 0.5947], ["Si", 0.1643, 0.3315, 0.5956], ["Si", 0.3305, 0.6652, 0.5954], ["Si", 0.3317, 0.1633, 0.594], ["Si", 0.4954, 0.4979, 0.5946], ["Si", 0.6598, 0.8237, 0.596], ["Si", 0.5058, 0.9979, 0.596], ["Si", 0.6616, 0.3343, 0.596], ["Si", 0.8321, 0.663, 0.5959], ["Si", 0.8302, 0.1628, 0.5948], ["C", 0.1636, 0.6613, 0.5813], ["C", 0.3356, 0.9971, 0.5822], ["C", 0.1646, 0.1642, 0.5817], ["C", 0.3298, 0.4989, 0.5817], ["C", 0.4979, 0.8303, 0.5814], ["C", 0.4953, 0.3311, 0.5811], ["C", 0.6653, 0.6624, 0.5818], ["C", 0.8297, 0.9942, 0.5826], ["C", 0.6658, 0.1673, 0.5821], ["C", 0.83, 0.4971, 0.5813], ["C", 0.9987, 0.8307, 0.5813], ["C", 0.9974, 0.3281, 0.5817], ["Si", 0.1662, 0.6655, 0.5403], ["Si", 0.3346, 0.9997, 0.5405], ["Si", 0.1662, 0.1665, 0.5405], ["Si", 0.3326, 0.5, 0.5405], ["Si", 0.4995, 0.8328, 0.5406], ["Si", 0.4993, 0.3332, 0.5403], ["Si", 0.6666, 0.6659, 0.5407], ["Si", 0.8325, 0.9985, 0.5408], ["Si", 0.6664, 0.1671, 0.5408], ["Si", 0.8323, 0.4994, 0.5406], ["Si", 0.9993, 0.8325, 0.5403], ["Si", 0.9994, 0.3323, 0.5405], ["C", 0.1667, 0.5, 0.5268], ["C", 0.3333, 0.8333, 0.5268], ["C", 0.1667, 1.0, 0.5268], ["C", 0.3333, 0.3333, 0.5268], ["C", 0.5, 0.6667, 0.5268], ["C", 0.5, 0.1667, 0.5268], ["C", 0.6667, 0.5, 0.5268], ["C", 0.8333, 0.8333, 0.5268], ["C", 0.6667, 1.0, 0.5268], ["C", 0.8333, 0.3333, 0.5268], ["C", 0.0, 0.6667, 0.5268], ["C", 0.0, 0.1667, 0.5268], ["Si", 0.1667, 0.5, 0.4857], ["Si", 0.3333, 0.8333, 0.4857], ["Si", 0.1667, 1.0, 0.4857], ["Si", 0.3333, 0.3333, 0.4857], ["Si", 0.5, 0.6667, 0.4857], ["Si", 0.5, 0.1667, 0.4857], ["Si", 0.6667, 0.5, 0.4857], ["Si", 0.8333, 0.8333, 0.4857], ["Si", 0.6667, 1.0, 0.4857], ["Si", 0.8333, 0.3333, 0.4857], ["Si", 0.0, 0.6667, 0.4857], ["Si", 0.0, 0.1667, 0.4857], ["C", 0.1667, 0.6667, 0.472], ["C", 0.3333, 0.0, 0.472], ["C", 0.1667, 0.1667, 0.472], ["C", 0.3333, 0.5, 0.472], ["C", 0.5, 0.8333, 0.472], ["C", 0.5, 0.3333, 0.472], ["C", 0.6667, 0.6667, 0.472], ["C", 0.8333, 0.0, 0.472], ["C", 0.6667, 0.1667, 0.472], ["C", 0.8333, 0.5, 0.472], ["C", 0.0, 0.8333, 0.472], ["C", 0.0, 0.3333, 0.472], ["Si", 0.1667, 0.6667, 0.431], ["Si", 0.3333, 0.0, 0.431], ["Si", 0.1667, 0.1667, 0.431], ["Si", 0.3333, 0.5, 0.431], ["Si", 0.5, 0.8333, 0.431], ["Si", 0.5, 0.3333, 0.431], ["Si", 0.6667, 0.6667, 0.431], ["Si", 0.8333, 0.0, 0.431], ["Si", 0.6667, 0.1667, 0.431], ["Si", 0.8333, 0.5, 0.431], ["Si", 0.0, 0.8333, 0.431], ["Si", 0.0, 0.3333, 0.431], ["C", 1.0, 0.5, 0.4175], ["C", 0.1667, 0.8333, 0.4175], ["C", 0.0, 0.0, 0.4175], ["C", 0.1667, 0.3333, 0.4175], ["C", 0.3333, 0.6667, 0.4175], ["C", 0.3333, 0.1667, 0.4175], ["C", 0.5, 0.5, 0.4175], ["C", 0.6667, 0.8333, 0.4175], ["C", 0.5, 1.0, 0.4175], ["C", 0.6667, 0.3333, 0.4175], ["C", 0.8333, 0.6667, 0.4175], ["C", 0.8333, 0.1667, 0.4175], ["Si", 1.0, 0.5, 0.3764], ["Si", 0.1667, 0.8333, 0.3764], ["Si", 0.0, 0.0, 0.3764], ["Si", 0.1667, 0.3333, 0.3764], ["Si", 0.3333, 0.6667, 0.3764], ["Si", 0.3333, 0.1667, 0.3764], ["Si", 0.5, 0.5, 0.3764], ["Si", 0.6667, 0.8333, 0.3764], ["Si", 0.5, 1.0, 0.3764], ["Si", 0.6667, 0.3333, 0.3764], ["Si", 0.8333, 0.6667, 0.3764], ["Si", 0.8333, 0.1667, 0.3764], ["C", 0.1667, 0.6667, 0.3627], ["C", 0.3333, 0.0, 0.3627], ["C", 0.1667, 0.1667, 0.3627], ["C", 0.3333, 0.5, 0.3627], ["C", 0.5, 0.8333, 0.3627], ["C", 0.5, 0.3333, 0.3627], ["C", 0.6667, 0.6667, 0.3627], ["C", 0.8333, 0.0, 0.3627], ["C", 0.6667, 0.1667, 0.3627], ["C", 0.8333, 0.5, 0.3627], ["C", 0.0, 0.8333, 0.3627], ["C", 0.0, 0.3333, 0.3627], ["H", 0.1667, 0.6667, 0.3394], ["H", 0.3333, 0.0, 0.3394], ["H", 0.1667, 0.1667, 0.3394], ["H", 0.3333, 0.5, 0.3394], ["H", 0.5, 0.8333, 0.3394], ["H", 0.5, 0.3333, 0.3394], ["H", 0.6667, 0.6667, 0.3394], ["H", 0.8333, 0.0, 0.3394], ["H", 0.6667, 0.1667, 0.3394], ["H", 0.8333, 0.5, 0.3394], ["H", 0.0, 0.8333, 0.3394], ["H", 0.0, 0.3333, 0.3394], ["Si", 0.0004, 0.5025, 0.0011], ["Si", 0.1677, 0.8363, 0.9994], ["Si", 0.0009, 0.0018, 0.9993], ["Si", 0.171, 0.3389, 0.0006], ["Si", 0.3334, 0.6707, 0.0016], ["Si", 0.3354, 0.1721, 0.9992], ["Si", 0.5038, 0.5042, 0.0], ["Si", 0.6653, 0.8348, 0.0001], ["Si", 0.5012, 0.0044, 1.0], ["Si", 0.6704, 0.3367, 0.9987], ["Si", 0.8358, 0.671, 0.9995], ["Si", 0.8343, 0.1653, 1.0], ["C", 0.1656, 0.6683, 0.014], ["C", 0.3337, 0.0045, 0.0133], ["C", 0.168, 0.1703, 0.0127], ["C", 0.3357, 0.5029, 0.0142], ["C", 0.5003, 0.8366, 0.014], ["C", 0.5031, 0.3359, 0.0128], ["C", 0.669, 0.6697, 0.0135], ["C", 0.834, 0.0013, 0.0137], ["C", 0.6703, 0.1699, 0.0128], ["C", 0.835, 0.5031, 0.0137], ["C", 0.0018, 0.8366, 0.0132], ["C", 0.0011, 0.3345, 0.013], ["Si", 0.166, 0.6671, 0.0548], ["Si", 0.3331, 0.0009, 0.0543], ["Si", 0.1669, 0.1671, 0.0543], ["Si", 0.3338, 0.5002, 0.0549], ["Si", 0.5002, 0.834, 0.0547], ["Si", 0.5008, 0.3336, 0.0541], ["Si", 0.6672, 0.6672, 0.0544], ["Si", 0.8332, 1.0, 0.0546], ["Si", 0.6673, 0.1671, 0.0542], ["Si", 0.8334, 0.5007, 0.0546], ["Si", 0.0003, 0.8339, 0.0543], ["Si", 0.9999, 0.3332, 0.0547], ["C", 0.1667, 0.5, 0.0682], ["C", 0.3333, 0.8333, 0.0682], ["C", 0.1667, 1.0, 0.0682], ["C", 0.3333, 0.3333, 0.0682], ["C", 0.5, 0.6667, 0.0682], ["C", 0.5, 0.1667, 0.0682], ["C", 0.6667, 0.5, 0.0682], ["C", 0.8333, 0.8333, 0.0682], ["C", 0.6667, 1.0, 0.0682], ["C", 0.8333, 0.3333, 0.0682], ["C", 0.0, 0.6667, 0.0682], ["C", 0.0, 0.1667, 0.0682], ["Si", 0.1667, 0.5, 0.1093], ["Si", 0.3333, 0.8333, 0.1093], ["Si", 0.1667, 1.0, 0.1093], ["Si", 0.3333, 0.3333, 0.1093], ["Si", 0.5, 0.6667, 0.1093], ["Si", 0.5, 0.1667, 0.1093], ["Si", 0.6667, 0.5, 0.1093], ["Si", 0.8333, 0.8333, 0.1093], ["Si", 0.6667, 1.0, 0.1093], ["Si", 0.8333, 0.3333, 0.1093], ["Si", 0.0, 0.6667, 0.1093], ["Si", 0.0, 0.1667, 0.1093], ["C", 0.1667, 0.6667, 0.123], ["C", 0.3333, 0.0, 0.123], ["C", 0.1667, 0.1667, 0.123], ["C", 0.3333, 0.5, 0.123], ["C", 0.5, 0.8333, 0.123], ["C", 0.5, 0.3333, 0.123], ["C", 0.6667, 0.6667, 0.123], ["C", 0.8333, 0.0, 0.123], ["C", 0.6667, 0.1667, 0.123], ["C", 0.8333, 0.5, 0.123], ["C", 0.0, 0.8333, 0.123], ["C", 0.0, 0.3333, 0.123], ["Si", 0.1667, 0.6667, 0.164], ["Si", 0.3333, 0.0, 0.164], ["Si", 0.1667, 0.1667, 0.164], ["Si", 0.3333, 0.5, 0.164], ["Si", 0.5, 0.8333, 0.164], ["Si", 0.5, 0.3333, 0.164], ["Si", 0.6667, 0.6667, 0.164], ["Si", 0.8333, 0.0, 0.164], ["Si", 0.6667, 0.1667, 0.164], ["Si", 0.8333, 0.5, 0.164], ["Si", 0.0, 0.8333, 0.164], ["Si", 0.0, 0.3333, 0.164], ["C", 1.0, 0.5, 0.1776], ["C", 0.1667, 0.8333, 0.1776], ["C", 0.0, 0.0, 0.1776], ["C", 0.1667, 0.3333, 0.1776], ["C", 0.3333, 0.6667, 0.1776], ["C", 0.3333, 0.1667, 0.1776], ["C", 0.5, 0.5, 0.1776], ["C", 0.6667, 0.8333, 0.1776], ["C", 0.5, 1.0, 0.1776], ["C", 0.6667, 0.3333, 0.1776], ["C", 0.8333, 0.6667, 0.1776], ["C", 0.8333, 0.1667, 0.1776], ["Si", 1.0, 0.5, 0.2187], ["Si", 0.1667, 0.8333, 0.2187], ["Si", 0.0, 0.0, 0.2187], ["Si", 0.1667, 0.3333, 0.2187], ["Si", 0.3333, 0.6667, 0.2187], ["Si", 0.3333, 0.1667, 0.2187], ["Si", 0.5, 0.5, 0.2187], ["Si", 0.6667, 0.8333, 0.2187], ["Si", 0.5, 1.0, 0.2187], ["Si", 0.6667, 0.3333, 0.2187], ["Si", 0.8333, 0.6667, 0.2187], ["Si", 0.8333, 0.1667, 0.2187], ["C", 0.1667, 0.6667, 0.2324], ["C", 0.3333, 0.0, 0.2324], ["C", 0.1667, 0.1667, 0.2324], ["C", 0.3333, 0.5, 0.2324], ["C", 0.5, 0.8333, 0.2324], ["C", 0.5, 0.3333, 0.2324], ["C", 0.6667, 0.6667, 0.2324], ["C", 0.8333, 0.0, 0.2324], ["C", 0.6667, 0.1667, 0.2324], ["C", 0.8333, 0.5, 0.2324], ["C", 0.0, 0.8333, 0.2324], ["C", 0.0, 0.3333, 0.2324], ["H", 0.1667, 0.6667, 0.2556], ["H", 0.3333, 0.0, 0.2556], ["H", 0.1667, 0.1667, 0.2556], ["H", 0.3333, 0.5, 0.2556], ["H", 0.5, 0.8333, 0.2556], ["H", 0.5, 0.3333, 0.2556], ["H", 0.6667, 0.6667, 0.2556], ["H", 0.8333, 0.0, 0.2556], ["H", 0.6667, 0.1667, 0.2556], ["H", 0.8333, 0.5, 0.2556], ["H", 0.0, 0.8333, 0.2556], ["H", 0.0, 0.3333, 0.2556], ["Ga", 0.8036, 0.9778, 0.824], ["O", 0.7356, 0.8675, 0.7896], ["Si", 0.8099, 0.8246, 0.8879], ["O", 0.4641, 0.4048, 0.7349], ["Si", 0.6811, 0.0604, 0.6523], ["O", 0.1984, 0.7803, 0.7299], ["O", 0.4745, 0.9837, 0.8717], ["O", 0.9813, 0.5444, 0.8556], ["O", 0.314, 0.0378, 0.9181], ["O", 0.7441, 0.218, 0.8746], ["O", 0.358, 0.4926, 0.9109], ["O", 0.0141, 0.9934, 0.6311], ["Ga", 0.5323, 0.7318, 0.7804], ["O", 0.7533, 0.8274, 0.8543], ["O", 0.5979, 0.5933, 0.773], ["Ga", 0.1969, 0.002, 0.8848], ["Ga", 0.1856, 0.9884, 0.6495], ["Ga", 0.313, 0.6125, 0.8359], ["O", 0.293, 0.2984, 0.6746], ["Ga", 0.8981, 0.3864, 0.883], ["O", 0.303, 0.9474, 0.6743], ["O", 0.6635, 0.2678, 0.7279], ["O", 0.0261, 0.3498, 0.9069], ["O", 0.5319, 0.9655, 0.7254], ["O", 0.6686, 0.1569, 0.6776], ["Ga", 0.0033, 0.6833, 0.8832], ["O", 0.8172, 0.1466, 0.6306], ["Ga", 0.0036, 0.3352, 0.9475], ["O", 0.4351, 0.0731, 0.7812], ["O", 0.686, 0.3474, 0.9633], ["O", 0.9075, 0.4948, 0.7876], ["O", 0.0015, 0.0105, 0.7546], ["Ga", 0.7563, 0.5514, 0.7863], ["Ga", 0.1945, 0.9227, 0.707], ["O", 0.1734, 0.8332, 0.9643], ["O", 0.7161, 0.1984, 0.7816], ["Ga", 0.1084, 0.2942, 0.8121], ["O", 0.5301, 0.3054, 0.6853], ["O", 0.4205, 0.8157, 0.7732], ["O", 0.4179, 0.6351, 0.7418], ["Ga", 0.4962, 0.6774, 0.6565], ["O", 0.8656, 0.1455, 0.7318], ["O", 0.4925, 0.3256, 0.9153], ["O", 0.3313, 0.16, 0.6304], ["Ga", 0.4961, 0.1049, 0.7404], ["O", 0.9906, 0.4828, 0.7362], ["O", 0.0045, 0.1815, 0.6763], ["Ga", 0.0249, 0.4905, 0.6969], ["O", 0.3047, 0.319, 0.8032], ["O", 0.2204, 0.3653, 0.8551], ["O", 0.7338, 0.9656, 0.6749], ["Ga", 0.0306, 0.6602, 0.7542], ["O", 0.1758, 0.3627, 0.9635], ["Ga", 0.1898, 0.3403, 0.8942], ["O", 0.6676, 0.8427, 0.9648], ["O", 0.9946, 0.0041, 0.964], ["Ga", 0.907, 0.5671, 0.6516], ["O", 0.3347, 0.6727, 0.6318], ["Ga", 0.8293, 0.9733, 0.9466], ["Si", 0.5848, 0.2044, 0.7971], ["Ga", 0.3411, 0.9056, 0.9441], ["O", 0.7031, 0.6599, 0.8988], ["O", 0.8235, 0.9541, 0.9075], ["O", 0.985, 0.4834, 0.6295], ["O", 0.2613, 0.7581, 0.828], ["Ga", 0.5484, 0.6051, 0.7217], ["O", 0.4967, 0.5094, 0.9647], ["O", 0.199, 0.8188, 0.8815], ["Ga", 0.3604, 0.5399, 0.949], ["O", 0.3626, 0.6829, 0.8717], ["O", 0.6441, 0.3441, 0.631], ["O", 0.5333, 0.9967, 0.6322], ["O", 0.1598, 0.4558, 0.6822], ["Ga", 0.3455, 0.2969, 0.8434], ["O", 0.6433, 0.8086, 0.6311], ["Ga", 0.3784, 0.7704, 0.7265], ["O", 0.7074, 0.8157, 0.7287], ["Si", 0.6713, 0.2949, 0.693], ["O", 0.3845, 0.8111, 0.9178], ["O", 0.9847, 0.1231, 0.8284], ["O", 0.5687, 0.1931, 0.8318], ["Si", 0.0177, 0.1651, 0.7464], ["O", 0.1631, 0.3331, 0.6308], ["O", 0.3321, 0.1868, 0.9636], ["Ga", 0.8359, 0.8407, 0.7589], ["O", 0.398, 0.7484, 0.6848], ["Ga", 0.3153, 0.8683, 0.7949], ["O", 0.0593, 0.9459, 0.6837], ["O", 0.841, 0.667, 0.964], ["Ga", 0.9268, 0.9965, 0.6663], ["O", 0.866, 0.6827, 0.7549], ["O", 0.9775, 0.8441, 0.8852], ["O", 0.2735, 0.1112, 0.8532], ["Ga", 0.2642, 0.7613, 0.6599], ["O", 0.1482, 0.4867, 0.8142], ["O", 0.5012, 0.0151, 0.9652], ["Ga", 0.4441, 0.4022, 0.7746], ["O", 0.1679, 0.8265, 0.629], ["O", 0.7818, 0.6262, 0.822], ["Ga", 0.8309, 0.511, 0.9472], ["Ga", 0.5283, 0.4929, 0.8986], ["O", 0.8393, 0.6649, 0.6315], ["O", 0.9868, 0.486, 0.9639], ["Ga", 0.6331, 0.637, 0.8374], ["Ga", 0.4777, 0.3405, 0.65], ["O", 0.4836, 0.6491, 0.8182], ["Si", 0.1522, 0.3184, 0.6659], ["O", 0.854, 0.1638, 0.9625], ["O", 0.0183, 0.2682, 0.7741], ["O", 0.8928, 0.5257, 0.9084], ["Si", 0.3607, 0.8226, 0.8842], ["O", 0.1167, 0.7617, 0.7873], ["O", 0.5593, 0.596, 0.6832], ["O", 0.4811, 0.4939, 0.6303], ["O", 0.5148, 0.4615, 0.8579], ["O", 0.0734, 0.6608, 0.6767], ["Ga", 0.3239, 0.2623, 0.7126], ["Ga", 0.7099, 0.9842, 0.7158], ["Si", 0.6158, 0.1003, 0.854], ["O", 0.8285, 0.4362, 0.6841], ["O", 0.5875, 0.3545, 0.7871], ["O", 0.6587, 0.0113, 0.8322], ["O", 0.3254, 0.0946, 0.726], ["Ga", 0.8832, 0.3297, 0.7635], ["Ga", 0.0606, 0.6047, 0.8164], ["O", 0.2015, 0.1862, 0.9102], ["Si", 0.3435, 0.1977, 0.9288], ["O", 0.1666, 0.2583, 0.7298], ["O", 0.3262, 0.6687, 0.9662]]}, "definitions": "The barrier for holes is the channel's valence edge less the insulator's, and that for electrons is the insulator's conduction edge less the channel's. By our own rule, the glass's valence edge passes over one filled level for every 20 anions, which in oxides usually puts it 0.2 to 0.7 eV under the highest, and with nitrogen can put it further. Its conduction edge passes over up to as many empty levels that are spread over fewer than ten atoms.", "run_times": ["r²SCAN and HSE06 on the channel's crystal (8 atoms): 8 s on 16 vCPUs (Intel Xeon).", "melt, quench and vibrations of the glass with PET-MAD, 6 runs (117 atoms): 2,373 to 4,207 s each on 4 vCPUs (AMD EPYC).", "r²SCAN relaxation of the glass in the DFT code, 6 runs (117 atoms): 227 to 546 s each on 16 vCPUs (AMD EPYC, Intel Xeon).", "levels of the glass in the DFT code, once with HSE06 and twice with dielectric-dependent PBE0, 6 runs (117 atoms): 322 to 567 s each on 16 vCPUs (AMD EPYC).", "melt and quench of the insulator on the channel with PET-MAD, 10 runs (297 atoms): 1,371 to 3,341 s each on 16 vCPUs (AMD EPYC).", "r²SCAN relaxation of the stack in the DFT code, 10 runs (393 atoms): 191 to 1,178 s each on 16 vCPUs (AMD EPYC, Intel Xeon)."]}